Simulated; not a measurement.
{"material": "amorphous In₅₁Si₂₉Zn₁₅Ga₅ oxide", "family": "amorphous oxide semiconductors", "design": {"base": "In", "second": "Si", "second_percent": 29, "third": "Zn", "third_percent": 15, "fourth": "Ga", "fourth_percent": 5}, "nominal_atomic_percent": {"Ga": 1.95, "In": 19.84, "O": 61.09, "Si": 11.28, "Zn": 5.84}, "method": "One cell of this glass, which learned potentials quenched from the melt and DFT then relaxed. One cell's values scatter about the glass's. Springs kept the hot anions from pairing. So fast a quench leaves more disorder than a real glass has, and the composition may really crystallise or unmix. VASP then calculated the cells in r²SCAN+rVV10 at one k-point, without spin. A cell counts as relaxed if no force is over 0.15 eV/Å. A learned potential proposes how the ions follow a strain or a field, and directions in which it slides are pinned. That can leave one cell's modulus a fifth too high. The moduli are Voigt's averages, an upper bound. Neighbours are counted within 1.32 times the cation's usual distance to its three nearest anions, and their means are over the cations. The mean bond length averages each kind of bond's median. The formation energy is from the elements' crystals and molecules, whose runs had their own cutoff and k-meshes, with no correction. The electrons' responses are plain r²SCAN's. ε∞ is from our DFT code, by perturbation theory on a 3×3×3 mesh, with the cells as VASP had relaxed them. The ions' part of κ is VASP's, with Born charges from a finite field at one k-point. The spectrum is VASP's, of independent electrons on a 3×3×3 mesh, with the empty bands raised by HSE06's shift. Tauc's line is fitted where α is 30,000 to 200,000 per cm, and no gap is given where it ends well below the cells' lowest transitions. The index is at 633 nm, from our DFT code's ε∞, with that spectrum's dispersion.", "check_against_measurements": {"summary": "Against measurements on dense films and bulk glasses of oxides and oxynitrides, this method's mean error, and its root-mean-square error in a change, were: density 1% low and 5% (45 cases); Young's modulus 18% low and 21% (29 cases); index 1% high and 3% (34 cases); dielectric constant κ 3% low and 37% (76 cases); Tauc gap 13% low and 23% (31 cases, and 1 with no value). Over amorphous materials of all sorts, they were 1% high and 2% for 50 bond lengths, and 1% high and 13% for 53 coordination numbers. No formation energy or thermal conductivity was compared. Those cases had ε∞ from VASP's finite field at one k-point, so the index and κ with our DFT code's ε∞ haven't been compared with measurements.", "properties": {"density": {"bar": "met", "least_change_taken_as_resolved": "12%"}, "Young's modulus": {"bar": "missed, with an error in a change of 21% (23% among films), against a bar of 11% and 64% for predicting no change", "least_change_taken_as_resolved": "26%"}, "refractive index": {"bar": "missed, with an error in a change of 4.1% among films, against a bar of 3.5% and 19% for predicting no change", "least_change_taken_as_resolved": "7%"}, "dielectric constant κ": {"bar": "missed, with an error in a change of 37% (45% among films), against a bar of 15% and 90% for predicting no change", "least_change_taken_as_resolved": "57%"}, "mean bond length": {"bar": "missed, with an error in a change of 2.7% among films, against a bar of 2% and 22% for predicting no change", "least_change_taken_as_resolved": "4%"}, "mean coordination number": {"bar": "missed, with an error in a change of 13% (15% among films), against a bar of 10% and 69% for predicting no change", "least_change_taken_as_resolved": "17%"}}}, "atoms_in_the_cell": {"Ga": 2, "In": 20, "O": 61, "Si": 11, "Zn": 6}, "density_g_per_cm3": 5.395, "youngs_modulus_gpa": 109.343, "mean_coordination": 5.0, "mean_bond_length_angstrom": 2.005, "formation_energy_ev_per_atom": -2.152, "static_dielectric_constant": 10.605, "refractive_index": 1.929, "bulk_modulus_gpa": 110.977, "shear_modulus_gpa": 40.928, "electronic_dielectric_constant": 3.6, "hse06_gap_between_levels_at_gamma_ev": 3.064, "failures": [], "structure_from_the_learned_potential": {"cubic_cell_side_angstrom": 10.842, "positions_angstrom": {"Ga": [[1.679, 9.259, 5.918], [4.252, 10.013, 2.136]], "In": [[0.142, 9.816, 8.532], [6.277, 0.289, 7.254], [1.597, 4.484, 5.776], [0.798, 1.542, 5.811], [7.174, 7.55, 5.782], [9.509, 6.054, 8.389], [0.494, 10.635, 2.821], [5.952, 3.335, 9.443], [6.102, 1.474, 4.246], [9.64, 4.379, 0.555], [7.769, 9.704, 2.289], [4.34, 7.212, 0.626], [9.078, 10.117, 5.561], [2.086, 7.314, 3.077], [7.045, 4.122, 6.514], [4.188, 8.734, 7.77], [5.222, 10.488, 10.285], [10.485, 8.378, 0.466], [4.392, 4.772, 4.328], [3.407, 1.785, 7.796]], "O": [[1.663, 2.955, 7.384], [10.704, 7.64, 9.152], [9.602, 10.464, 1.647], [6.217, 8.903, 7.052], [1.325, 1.249, 1.496], [7.675, 1.0, 5.736], [1.989, 10.347, 4.26], [10.27, 5.869, 4.319], [2.353, 1.822, 9.833], [6.361, 3.473, 1.862], [7.603, 6.331, 4.057], [5.913, 9.738, 1.327], [10.14, 0.719, 4.347], [3.817, 8.277, 2.394], [5.102, 0.347, 5.596], [7.575, 7.97, 9.361], [8.421, 5.721, 10.235], [4.209, 0.399, 3.446], [2.582, 6.21, 1.184], [3.736, 3.295, 2.499], [9.334, 9.759, 10.05], [0.011, 6.241, 0.667], [4.645, 4.221, 10.83], [1.081, 3.044, 4.35], [5.837, 3.402, 4.919], [7.65, 9.248, 4.279], [8.484, 3.945, 4.801], [3.599, 6.701, 7.774], [8.718, 4.937, 2.323], [3.545, 9.275, 5.71], [6.318, 6.623, 0.568], [8.462, 7.895, 1.082], [1.772, 5.334, 9.631], [1.054, 10.342, 10.384], [9.936, 2.56, 6.757], [3.479, 0.032, 0.638], [4.982, 5.501, 2.395], [5.673, 4.944, 8.066], [2.824, 1.093, 5.92], [3.622, 4.436, 6.401], [8.855, 9.727, 7.61], [7.007, 10.622, 9.188], [0.307, 10.44, 6.526], [5.406, 6.159, 5.793], [6.181, 1.689, 0.018], [4.305, 10.775, 8.397], [8.624, 2.497, 0.697], [10.0, 1.412, 9.136], [0.814, 8.658, 2.134], [2.496, 5.615, 4.177], [1.899, 8.769, 7.755], [9.446, 7.95, 5.861], [0.964, 3.956, 0.909], [7.215, 1.106, 2.521], [10.179, 4.015, 9.104], [0.382, 6.023, 6.759], [5.414, 2.245, 7.791], [4.447, 8.505, 9.916], [1.023, 7.832, 4.931], [7.875, 3.116, 8.288], [8.128, 5.888, 6.904]], "Si": [[10.621, 6.947, 5.492], [3.589, 10.795, 4.97], [8.816, 5.242, 3.91], [2.047, 0.666, 0.117], [8.116, 9.471, 8.998], [7.686, 7.095, 10.727], [9.468, 2.691, 8.309], [4.543, 5.596, 7.096], [7.123, 2.15, 1.266], [4.82, 4.048, 1.572], [1.406, 5.466, 0.369]], "Zn": [[1.802, 2.977, 2.515], [1.307, 3.427, 9.248], [9.634, 0.769, 0.068], [6.895, 5.907, 2.299], [9.055, 2.194, 4.968], [1.657, 6.902, 8.381]]}}, "structure_relaxed_by_dft": {"cubic_cell_side_angstrom": 10.818, "positions_angstrom": {"Ga": [[1.691, 9.252, 5.903], [4.239, 9.98, 2.141]], "In": [[0.134, 9.812, 8.512], [6.283, 0.319, 7.251], [1.61, 4.479, 5.782], [0.779, 1.543, 5.807], [7.15, 7.539, 5.764], [9.504, 6.025, 8.357], [0.493, 10.597, 2.81], [5.958, 3.358, 9.447], [6.089, 1.481, 4.23], [9.623, 4.35, 0.537], [7.735, 9.654, 2.277], [4.316, 7.198, 0.615], [9.044, 10.098, 5.536], [2.084, 7.295, 3.084], [7.039, 4.099, 6.515], [4.183, 8.733, 7.749], [5.19, 10.482, 10.261], [10.449, 8.346, 0.465], [4.4, 4.779, 4.334], [3.423, 1.812, 7.759]], "O": [[1.658, 2.955, 7.367], [10.674, 7.627, 9.109], [9.571, 10.41, 1.653], [6.216, 8.907, 7.044], [1.296, 1.252, 1.492], [7.662, 1.014, 5.711], [2.011, 10.321, 4.219], [10.255, 5.884, 4.277], [2.351, 1.814, 9.808], [6.344, 3.453, 1.867], [7.586, 6.326, 4.034], [5.894, 9.694, 1.309], [10.118, 0.712, 4.322], [3.821, 8.239, 2.408], [5.072, 0.418, 5.625], [7.557, 7.934, 9.318], [8.388, 5.671, 10.188], [4.241, 0.398, 3.452], [2.571, 6.199, 1.195], [3.726, 3.27, 2.534], [9.302, 9.717, 10.033], [10.817, 6.225, 0.649], [4.608, 4.197, 0.004], [1.069, 3.046, 4.349], [5.848, 3.409, 4.907], [7.589, 9.233, 4.275], [8.491, 3.953, 4.796], [3.579, 6.7, 7.751], [8.701, 4.916, 2.298], [3.57, 9.242, 5.678], [6.277, 6.578, 0.527], [8.421, 7.848, 1.067], [1.784, 5.333, 9.607], [1.045, 10.309, 10.37], [9.907, 2.547, 6.735], [3.461, 0.042, 0.656], [4.968, 5.486, 2.399], [5.683, 4.97, 8.083], [2.782, 1.047, 5.933], [3.64, 4.413, 6.415], [8.831, 9.727, 7.589], [6.987, 10.597, 9.188], [0.288, 10.411, 6.498], [5.395, 6.164, 5.792], [6.149, 1.684, 0.017], [4.298, 10.778, 8.374], [8.605, 2.471, 0.691], [9.997, 1.379, 9.113], [0.81, 8.621, 2.13], [2.503, 5.61, 4.199], [1.908, 8.786, 7.747], [9.419, 7.943, 5.836], [0.967, 3.94, 0.9], [7.197, 1.076, 2.508], [10.174, 3.987, 9.088], [0.372, 6.007, 6.739], [5.424, 2.28, 7.783], [4.413, 8.499, 9.886], [1.03, 7.823, 4.925], [7.866, 3.093, 8.291], [8.114, 5.87, 6.877]], "Si": [[10.599, 6.939, 5.472], [3.594, 10.771, 4.962], [8.804, 5.24, 3.882], [2.032, 0.668, 0.12], [8.085, 9.441, 8.971], [7.653, 7.049, 10.678], [9.461, 2.668, 8.293], [4.545, 5.595, 7.104], [7.103, 2.13, 1.263], [4.798, 4.029, 1.59], [1.404, 5.455, 0.368]], "Zn": [[1.79, 2.963, 2.519], [1.326, 3.416, 9.246], [9.604, 0.749, 0.078], [6.879, 5.9, 2.272], [9.04, 2.198, 4.906], [1.661, 6.913, 8.373]]}}, "run_times": ["r²SCAN response to a field in our DFT code, 4 runs (100 to 103 atoms): 27 to 31 s each on one H100."]}